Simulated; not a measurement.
{"material": "amorphous Ge₃₃Ga₁₇Se₅₀", "family": "infrared chalcogenide glasses", "design": {"base": "Se", "second": "Ge", "second_percent": 33, "third": "Ga", "third_percent": 17, "fourth": null, "fourth_percent": 0}, "nominal_atomic_percent": {"Ga": 17.0, "Ge": 33.0, "Se": 50.0}, "method": "One cell of this glass, which learned potentials quenched from the melt and DFT then relaxed. One cell's values scatter about the glass's. The melts were cooled under a load, which was chosen to bring six trial glasses near their measured densities. So fast a quench leaves more disorder than a real glass has, and the composition may really crystallise or unmix. VASP then calculated the cells in r²SCAN+rVV10 at one k-point, without spin. A cell counts as relaxed if no force is over 0.15 eV/Å. A learned potential proposes how the ions follow a strain or a field, and directions in which it slides are pinned. That can leave one cell's modulus a fifth too high. The moduli are Voigt's averages, an upper bound. Neighbours are counted within 0.4 Å of the sum of their covalent radii but not across four-membered rings, and their means are over the atoms. The mean bond length averages each kind of bond's median. The formation energy is from the elements' crystals and molecules, whose runs had their own cutoff and k-meshes, with no correction. The electrons' responses are plain r²SCAN's. The spectrum is of independent electrons on a finer mesh, with the empty bands raised by HSE06's shift. Tauc's line is fitted where α is 100,000 to 400,000 per cm. The index is at 1550 nm, from that spectrum alone. The index leaves out the defects' absorption, below the Tauc gap or under 0.25 eV in r²SCAN. A nearly gapless cell's index can be a fifth from the others'.", "check_against_measurements": {"summary": "Against measurements on chalcogenide films and glasses, this method's mean error, and its root-mean-square error in a change, were: density 3% low and 4% (32 cases, and 1 with no value); Young's modulus 14% low and 20% (32 cases); index 7% high and 11% (18 cases); dielectric constant κ 4% high and 24% (8 cases, and 2 with no value); Tauc gap 22% low and 29% (27 cases). Over amorphous materials of all sorts, they were 1% high and 2% for 50 bond lengths, and 1% high and 13% for 53 coordination numbers. Between like materials the Tauc gap did no better than predicting no change. There were too few cases to judge dielectric constant κ. No formation energy or thermal conductivity was compared.", "properties": {"density": {"bar": "met", "least_change_taken_as_resolved": "10%"}, "Young's modulus": {"bar": "missed, with an error in a change of 20%, against a bar of 13% and 44% for predicting no change", "least_change_taken_as_resolved": "22%"}, "refractive index": {"bar": "missed, with an error in a change of 11%, against a bar of 3.5% and 22% for predicting no change", "least_change_taken_as_resolved": "13%"}, "mean bond length": {"bar": "missed, with an error in a change of 2.7% among films, against a bar of 2% and 22% for predicting no change", "least_change_taken_as_resolved": "4%"}, "mean coordination number": {"bar": "missed, with an error in a change of 13% (15% among films), against a bar of 10% and 69% for predicting no change", "least_change_taken_as_resolved": "17%"}}, "failed": {"Tauc gap, between like materials": "an error in a change of 29%, against a bar of 9% and 24% for predicting no change"}}, "atoms_in_the_cell": {"Ga": 16, "Ge": 32, "Se": 48}, "density_g_per_cm3": 4.892, "youngs_modulus_gpa": 44.651, "mean_coordination": 3.167, "mean_bond_length_angstrom": 2.457, "formation_energy_ev_per_atom": -0.289, "bulk_modulus_gpa": 30.077, "shear_modulus_gpa": 17.823, "failures": [], "structure_from_the_learned_potential": {"cubic_cell_side_angstrom": 13.544, "positions_angstrom": {"Ga": [[3.13, 0.776, 4.171], [5.981, 7.42, 12.831], [8.936, 12.646, 8.71], [8.094, 9.4, 6.455], [0.484, 2.989, 2.924], [10.542, 11.959, 12.375], [10.913, 7.729, 8.006], [11.012, 8.251, 4.068], [0.205, 9.825, 0.308], [12.92, 5.588, 5.72], [9.992, 11.68, 4.557], [8.549, 6.092, 5.857], [11.104, 0.56, 1.867], [5.657, 3.099, 5.705], [10.355, 4.354, 3.331], [3.666, 5.344, 7.727]], "Ge": [[12.88, 0.466, 7.202], [6.765, 0.328, 8.096], [2.098, 11.579, 0.195], [5.153, 11.906, 2.219], [8.254, 1.315, 4.145], [6.295, 5.337, 5.172], [6.017, 11.059, 0.004], [8.598, 4.496, 11.285], [0.922, 12.402, 10.059], [12.178, 13.078, 10.95], [4.124, 10.067, 10.096], [0.187, 12.002, 4.337], [2.441, 6.834, 12.027], [6.927, 12.476, 11.666], [4.142, 4.903, 2.083], [1.898, 10.591, 7.886], [0.027, 6.356, 1.657], [0.871, 5.101, 11.439], [2.525, 10.699, 4.514], [0.592, 8.82, 9.244], [5.891, 12.402, 6.216], [10.698, 6.095, 11.332], [7.109, 1.433, 11.743], [0.568, 1.14, 13.373], [5.913, 2.419, 9.716], [4.386, 3.931, 11.151], [12.03, 8.277, 11.639], [0.304, 6.238, 9.278], [5.211, 3.861, 13.527], [6.717, 12.873, 3.884], [1.028, 8.818, 11.705], [3.948, 6.161, 10.143]], "Se": [[8.644, 8.117, 4.432], [0.772, 8.636, 2.268], [12.313, 4.862, 12.597], [1.207, 0.795, 8.696], [3.47, 12.668, 5.961], [5.25, 12.298, 9.976], [2.192, 13.392, 12.088], [3.842, 7.004, 0.457], [7.258, 5.321, 13.196], [4.884, 6.836, 6.377], [9.259, 2.381, 12.161], [0.996, 1.558, 4.763], [8.091, 11.061, 3.343], [11.482, 5.585, 9.051], [11.032, 6.549, 2.326], [4.092, 2.982, 7.488], [8.746, 11.15, 10.745], [11.772, 2.949, 1.969], [10.658, 4.53, 5.729], [5.871, 10.093, 6.813], [13.24, 13.09, 1.397], [3.217, 13.225, 1.845], [9.807, 11.03, 6.921], [8.55, 7.482, 7.978], [12.428, 1.725, 11.889], [4.966, 2.129, 3.619], [10.948, 0.438, 9.071], [7.419, 4.253, 9.209], [7.308, 9.104, 0.353], [9.378, 13.151, 0.568], [3.9, 10.19, 12.697], [6.103, 6.127, 2.912], [11.268, 9.777, 13.419], [4.379, 9.894, 3.201], [12.403, 7.952, 6.08], [13.298, 11.522, 6.771], [5.722, 7.827, 10.427], [11.702, 10.463, 3.41], [7.827, 2.047, 6.422], [5.894, 1.592, 0.222], [2.346, 8.953, 6.085], [0.856, 5.257, 3.833], [8.213, 3.334, 2.879], [10.591, 0.471, 4.328], [2.116, 3.154, 10.85], [1.034, 4.899, 7.441], [11.725, 9.501, 9.487], [1.741, 2.915, 0.882]]}}, "structure_relaxed_by_dft": {"cubic_cell_side_angstrom": 13.489, "positions_angstrom": {"Ga": [[3.067, 0.783, 4.197], [5.894, 7.412, 12.791], [8.906, 12.588, 8.719], [8.005, 9.421, 6.362], [0.483, 3.024, 2.88], [10.568, 11.895, 12.313], [10.788, 7.669, 7.978], [10.928, 8.211, 4.036], [0.408, 9.679, 0.061], [12.859, 5.571, 5.693], [9.987, 11.667, 4.532], [8.488, 6.054, 5.804], [11.094, 0.596, 1.825], [5.672, 3.025, 5.77], [10.31, 4.374, 3.286], [3.629, 5.204, 7.752]], "Ge": [[12.857, 0.348, 7.148], [6.647, 0.224, 8.327], [2.157, 11.572, 0.252], [5.23, 11.988, 2.249], [8.293, 1.419, 4.173], [6.211, 5.291, 5.169], [6.175, 11.118, 0.092], [8.518, 4.579, 11.198], [1.01, 12.262, 9.988], [12.205, 12.981, 10.878], [3.756, 9.954, 10.328], [0.1, 11.962, 4.381], [2.382, 6.75, 11.98], [6.956, 12.454, 11.616], [4.036, 4.842, 2.071], [1.97, 10.259, 7.686], [0.053, 6.343, 1.567], [0.73, 5.056, 11.455], [2.474, 10.681, 4.372], [0.547, 8.638, 9.094], [5.824, 12.465, 6.248], [10.475, 6.246, 11.319], [7.249, 1.422, 11.748], [0.593, 1.163, 13.302], [5.987, 2.338, 9.775], [4.35, 3.767, 11.141], [12.15, 8.177, 11.554], [0.157, 6.113, 9.278], [5.169, 3.772, 0.008], [6.724, 12.986, 3.935], [1.5, 8.97, 11.39], [3.876, 5.967, 10.142]], "Se": [[8.553, 8.079, 4.358], [0.824, 8.615, 2.14], [12.078, 4.817, 12.538], [1.203, 0.771, 8.626], [3.401, 12.61, 5.958], [5.208, 12.411, 10.005], [2.215, 13.326, 12.026], [3.75, 6.959, 0.491], [7.181, 5.316, 13.155], [4.786, 6.749, 6.398], [9.316, 2.536, 12.068], [0.908, 1.565, 4.709], [8.013, 11.062, 3.428], [11.286, 5.533, 9.049], [10.976, 6.545, 2.261], [4.017, 2.842, 7.462], [8.741, 11.068, 10.713], [11.726, 2.976, 1.898], [10.599, 4.497, 5.7], [5.804, 10.14, 6.807], [13.218, 13.059, 1.395], [3.267, 13.263, 1.791], [9.752, 11.015, 6.898], [8.42, 7.463, 7.893], [12.384, 1.699, 11.815], [4.92, 2.124, 3.648], [10.927, 0.42, 9.013], [7.33, 4.265, 9.164], [7.32, 9.05, 0.373], [9.378, 13.059, 0.565], [4.054, 10.221, 12.86], [5.974, 6.121, 2.919], [11.402, 9.761, 13.311], [4.412, 9.946, 3.157], [12.299, 7.91, 6.058], [13.284, 11.317, 6.789], [5.504, 7.788, 10.406], [11.675, 10.411, 3.369], [7.877, 2.07, 6.433], [6.034, 1.558, 0.303], [2.215, 8.787, 5.743], [0.856, 5.289, 3.8], [8.18, 3.359, 2.805], [10.585, 0.528, 4.298], [2.034, 3.125, 10.79], [0.949, 4.803, 7.424], [11.702, 9.442, 9.397], [1.772, 2.961, 0.857]]}}, "run_times": ["melt and quench on a learned NEP in LAMMPS, and an anneal on PET-MAD-S 1.6, 6 runs (96 to 104 atoms): 741 to 1,239 s each on 4 vCPUs (AMD EPYC, Intel Xeon).", "r²SCAN+rVV10 relaxation in VASP, 6 runs (96 to 104 atoms): 393 to 1,763 s each on 16 vCPUs (AMD EPYC, Intel Xeon).", "r²SCAN response to a field in VASP, 4 runs (96 to 104 atoms): 1,826 to 6,148 s each on 16 vCPUs (AMD EPYC).", "r²SCAN+rVV10 force constants in VASP, 3 runs (96 to 104 atoms): 372 to 769 s each on 16 vCPUs (AMD EPYC, Intel Xeon).", "r²SCAN+rVV10 elastic constants in VASP, 6 runs (96 to 104 atoms): 602 to 1,811 s each on 16 vCPUs (AMD EPYC, Intel Xeon).", "HSE06 levels in VASP, 4 runs (96 to 104 atoms): 152 to 265 s each on 16 vCPUs (AMD EPYC, Intel Xeon).", "r²SCAN optical spectrum in VASP, 4 runs (96 to 104 atoms): 328 to 781 s each on 16 vCPUs (AMD EPYC, Intel Xeon)."]}